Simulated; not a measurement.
{"formula": "Tl2Re3S6", "space_group": "C2/c", "property": "refractive index and optical absorption", "method": {"name": "r²SCAN by independent particles, moved to HSE06's gap, without excitons, local fields, phonons or spin–orbit coupling", "program": "dft", "known_error": "In our tests on 54 crystals with direct gaps over 1.2 eV, it missed the refractive index measured below the gap by 3% on average, while Abbe numbers were about a quarter too high, and absorption near the edge was often only half the measured."}, "notes": ["If p, d or f levels of Tl and Re form a band edge, spin–orbit coupling mixes them, which can brighten a weak or forbidden transition, though not one that parity forbids, and can shrink the spread between polarisations.", "The onsets share the error of HSE06's gap. In our tests on 150 semiconductors to which it gave 1 to 4 eV, HSE06 missed the measured gap by 0.3 eV on average, and was up to about 1 eV too narrow in ionic ones.", "Coordinates of k are in the reciprocal axes of the conventional cell.", "The remaining notes are on the crystal's structure and ground state.", "The gap in r²SCAN is typically 20 to 30% too narrow, by our tests.", "With spin–orbit coupling a gap in r²SCAN is usually too narrow, so it needn't be nearer the real one than the gap without."], "caution": "Some of these results are doubtful; see the notes after them.", "values": {"refractive_index_at_long_wavelengths": 3.16, "electronic_permittivity": 9.96, "refractive_index_at_589_nm": 3.76, "refractive_index_at_589_nm_by_polarisation": {"along b": 3.72, "at 11° from a": 3.74, "at 11° from c": 3.82}, "birefringence_at_long_wavelengths": 0.059, "birefringence_at_589_nm": 0.1, "abbe_number": null, "onset_of_direct_absorption_at_1_per_μm_eV": 2.09, "onset_above_band_gap_eV": 0.22, "onset_of_direct_absorption_at_10_per_μm_eV": 2.38, "direct_absorption_at_589_nm_per_μm": 1.2, "efficiency_of_an_ideal_solar_cell_0.5_μm_thick_by_direct_absorption_percent": 18.4}, "structure": {"cell": {"a": 16.83, "b": 9.721, "c": 11.889, "beta": 90.39}, "sites": [["Tl", "4e", 0, 0.09, 0.25], ["Tl", "4e", 0, 0.7008, 0.25], ["Tl", "8f", 0.1089, 0.2458, 0.4879], ["Re", "8f", 0.158, 0.3484, 0.0215], ["Re", "8f", 0.2073, 0.1726, 0.8709], ["Re", "8f", 0.209, 0.1076, 0.085], ["S", "8f", 0.0342, 0.4732, 0.0718], ["S", "8f", 0.0865, 0.1374, 0.978], ["S", "8f", 0.1471, 0.0788, 0.6969], ["S", "8f", 0.1636, 0.4023, 0.825], ["S", "8f", 0.1675, 0.2817, 0.2159], ["S", "8f", 0.2424, 0.4556, 0.5606]], "relaxed_in": "r²SCAN", "starting_structure": "a calculated one from the Materials Project"}, "ground_state": {"method": "r²SCAN", "program": "dft", "energy_above_hull_meV_per_atom": 0, "magnetic_order": "none"}, "notes_on_the_results": {"notes": ["Every transition is moved up by 0.42 eV, which makes the least direct gap 2.01 eV, as in HSE06. The band gap in HSE06 is 1.86 eV, and without phonons nothing is absorbed between the two.", "The transition across r²SCAN's least direct gap, at the zone-boundary point k = (1, 0, 0), is weak: its Kane energy 2|p|²/m is 0.59 eV, as a mean over polarisations. That is summed over the 2 transitions within about 0.03 eV of the lowest. The first transition at that point whose mean Kane energy is 1 eV or more lies 0.48 eV higher.", "Some polarisation reaches 1 per μm at 2.04 eV, and at 2.22 eV all of them do, a spread of 0.19 eV. The first polarisation lies nearly perpendicular to the ab plane and the last at 8° from a, 90° apart.", "Up to 9 eV, the mean ε₂, smoothed by 0.1 eV, has a peak of 13 at 3.8 eV.", "Light of 589 nm lies above the direct gap, so the index there is the real part of a complex one, which we haven't tested and which can change fast with the wavelength. The mean index rises by 0.4175 from 656 to 486 nm, for an Abbe number of 6.6, which doesn't count, since the crystal absorbs at or near those wavelengths.", "Sunlight (AM1.5G) offers 17.9 mA/cm² above the band gap of 1.86 eV, of which a film 500 nm thick on a mirror, with no reflection at its front, absorbs 12.8 by direct transitions. With only the radiative loss of a perfect absorber with that gap, a film's efficiency would be 18.4%.", "Spin–orbit coupling, which is left out, narrows the least direct gap by 0.15 eV, and may move the onsets by as much.", "The remaining notes are on the crystal's structure and ground state.", "The ground state's band edges weren't searched for again with spin–orbit coupling, so its gap with that may be too wide."]}, "run_times": {"this_property": ["HSE06 single point with band energies (44 atoms, 9 k-points, bands at 7 k-points): 57 s on 32 vCPUs (AMD EPYC).", "r²SCAN single point with independent-particle optics (44 atoms, 18 k-points, 455 bands, k·p interpolation between the k-points): 1.8 min on 16 vCPUs (AMD EPYC).", "r²SCAN single point with independent-particle optics (44 atoms, 18 k-points, 1 k-point for the optics, 132 empty bands): 50 s on 16 vCPUs (AMD EPYC).", "Together these used 72 vCPU-minutes."]}}